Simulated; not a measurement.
{"formula": "La2Pt3AlGe4", "space_group": "P-4m2", "property": "orbital make-up of the electronic states", "method": {"name": "r²SCAN, with Löwdin's projections of the states", "program": "our DFT code", "known_error": "In our tests on 61 crystals, our DFT code and VASP agreed within 0.05 eV on a centre and 1 point on a share nine times in ten, but another choice of orbitals often changes a share by 10 to 60% of itself, and typically moves a centre by 0.1 eV, or by 0.3 for an early metal's d and 0.7 for a metal's p."}, "notes": ["Our DFT code projects the states on free atoms' orbitals, made orthogonal by Löwdin's method, and our own script averages over energy, so counts and shares are approximate.", "A shell's centre is the mean energy of the middle 80% of its filled states, over all its element's atoms, and its marks are the means around their 10% and 90% points. Its count includes its share of the bonds, so a formally empty shell has one too.", "Energies are from the Fermi level, and states are counted down to −12 eV, or −17 for La 5d, Al 3p, Ge 4s and Ge 4p. A shell may have gaps between its marks, so its centre is a mean and needn't be a level. Weight in a distant band can pull a mark far out, and the centre too.", "Densities of states are of both spins, and are converged to about 5%, except beside narrow peaks and in dips. Those at the Fermi level are averaged over about 0.1 eV, so beside a steep edge they take in its tail.", "The rest of the states lies in shells that aren't named, such as most elements' outer s, or in no orbital, as between the atoms. Most metals' empty p shells aren't projected on, so their neighbours' counts and shares take in part of that weight.", "The d shell of La is wide enough to take in part of the neighbours' states, so its weight in the filled states and at the Fermi level can be too high.", "The f shell of La is empty in the free atom, so its count is mixed in from other states, and its weight in the filled states and at the Fermi level depends much on the projection.", "These states are calculated without spin–orbit coupling, which would split Pt 5d."], "structure": {"cell": {"a": 4.312, "c": 10.526}, "sites": [["La", "2g", 0, 0.5, 0.2564], ["Pt", "1a", 0, 0, 0], ["Pt", "2g", 0, 0.5, 0.6227], ["Al", "1b", 0.5, 0.5, 0], ["Ge", "1c", 0.5, 0.5, 0.5], ["Ge", "1d", 0, 0, 0.5], ["Ge", "2g", 0, 0.5, 0.8595]], "relaxed_in": "r²SCAN", "starting_structure": "a calculated one from the Alexandria database"}, "values": {"filled_shells": {"La 5d": {"electrons_per_atom": 2.2, "centre_eV": -2.84, "lower_mark_eV": -8.2, "upper_mark_eV": -0.5}, "La 4f": {"electrons_per_atom": 0.2, "centre_eV": -1.96, "lower_mark_eV": -5.5, "upper_mark_eV": -0.2}, "Pt 5d": {"electrons_per_atom": 8.9, "centre_eV": -3.96, "lower_mark_eV": -5.9, "upper_mark_eV": -1.9}, "Al 3p": {"electrons_per_atom": 2.0, "centre_eV": -4.46, "lower_mark_eV": -9.8, "upper_mark_eV": -1.1}, "Ge 4s": {"electrons_per_atom": 1.4, "centre_eV": -9.16, "lower_mark_eV": -11.1, "upper_mark_eV": -2.9}, "Ge 4p": {"electrons_per_atom": 2.8, "centre_eV": -3.74, "lower_mark_eV": -6.8, "upper_mark_eV": -0.8}}, "states_at_the_fermi_level_per_eV_per_atom": 0.34, "mean_states_per_eV_per_atom_in_ranges_from_the_fermi_level": {"−1.5 to 0 eV": 0.47, "−0.3 to 0 eV": 0.34, "0 to 0.3 eV": 0.31, "0 to 1.5 eV": 0.29}, "shares_at_the_fermi_level_percent": {"Ge 4p": 31, "La 5d": 25, "Pt 5d": 18, "Ge 4s": 6, "La 4f": 6, "Al 3p": 4, "the rest": 10}, "states_at_the_fermi_level_per_eV_per_atom_of_its_element": {"La 5d": 0.43, "La 4f": 0.092, "Pt 5d": 0.2, "Al 3p": 0.13, "Ge 4s": 0.052, "Ge 4p": 0.26}}, "ground_state": {"method": "r²SCAN", "program": "our DFT code", "energy_above_hull_meV_per_atom": 59, "magnetic_order": "none"}, "notes_on_the_results": {"notes": ["Within 1.5 eV of the Fermi level the density of states, per eV and atom and averaged over about 0.1 eV, is highest (0.63) at −1.30 eV. Within 1.5 eV of the Fermi level it is lowest (0.20) at +1.05 eV."]}, "run_times": {"this_property": ["Our DFT code, r²SCAN single point with density of states (10 atoms, 256 k-points, 1,575-point k-mesh for the density of states): 29 s on 16 vCPUs (AMD EPYC)."]}}